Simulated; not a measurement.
{"formula": "SrCuAs", "space_group": "P6_3/mmc", "property": "effective masses", "method": {"name": "r²SCAN without spin–orbit coupling or phonons, as the bare bands' conductivity masses, averaged over each edge's carriers at 300 K", "program": "The DFT code and BoltzTraP2 26.3.1"}, "notes": ["A carrier's mass is the harmonic mean over directions.", "The distance to the next band is the least at one k-point, among the states within 0.1 eV of the edge.", "Spin–orbit coupling splits a degenerate valence top, and can make the holes' density-of-states mass lighter."], "caution": "Some of these results are doubtful; see the notes after them.", "values": {"electron_mass_mₑ": 0.7, "electron_masses_by_direction_mₑ": {"in the ab plane": 0.51, "along c": 2.8}, "electron_density_of_states_mass_mₑ": 2.2, "effective_density_of_conduction_states_at_300_K_per_cm3": 8e+19, "conduction_bottom_at": "M", "distance_to_the_next_conduction_band_eV": 0.26, "hole_mass_mₑ": 0.22, "hole_masses_by_direction_mₑ": {"in the ab plane": 0.16, "along c": 0.94}, "hole_density_of_states_mass_mₑ": 0.43, "effective_density_of_valence_states_at_300_K_per_cm3": 7e+18, "valence_top_at": "Γ", "distance_to_the_next_valence_band_eV": 0.0}, "structure": {"cell": {"a": 4.247, "c": 8.565}, "sites": [["Sr", "2a", 0, 0, 0], ["Cu", "2c", "1/3", "2/3", 0.25], ["As", "2d", "1/3", "2/3", 0.75]], "relaxed_in": "r²SCAN", "starting_structure": "a calculated one from the Materials Project"}, "ground_state": {"method": "r²SCAN", "program": "dft", "energy_above_hull_meV_per_atom": 0, "magnetic_order": "none"}, "notes_on_the_results": {"notes": ["Two bands meet at the valence top.", "The gap of these bands, 0.10 eV, is well under HSE06's with spin–orbit coupling, 0.50, so a light band's mass is probably too light.", "The remaining notes are on the crystal's structure and ground state.", "In r²SCAN, a gap as narrow as this crystal's is often half the real one, or less."], "on_the_method": {"known_error": "These bands' gap is far from HSE06's, which our tests don't cover, and a light band's mass can then be off by a factor of two or more."}}, "run_times": {"this_property": ["r²SCAN single point with band energies, 4 runs (6 atoms, 256 k-points): from 6 s (bands at 42 k-points) to 13 s (bands at 247 k-points) on 4 vCPUs (AMD EPYC), summing to 36 s.", "r²SCAN single point with band energies, 2 runs (6 atoms, 256 k-points, bands at 320 k-points): 8 s each on 16 vCPUs (AMD EPYC).", "BoltzTraP2, band interpolation and Boltzmann transport (6 atoms, 6 bands, 494 irreducible k-points): 33 s on 4 vCPUs (AMD EPYC).", "Together these used 8.9 vCPU-minutes."]}}